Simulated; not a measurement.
{"formula": "MgMoN2", "space_group": "P6_3/mmc", "property": "vacancy", "of": {"defect": "Mg vacancy", "charge": 0}, "method": {"name": "r²SCAN supercell, relaxed in a fixed cell", "program": "dft", "known_error": "In 25 pure metals the vacancy's energy was 0.3 eV from the measured one on average and up to 1.1 eV off, and five vacancies other than O's in compounds with a gap were 0.2 to 1.1 eV too low; no alloy or metallic compound was checked, and of magnetic compounds only two oxides, whose O vacancies were 0.3 and 0.9 eV too high."}, "notes": ["It is in a supercell of 96 atoms that repeats every 10.1 Å.", "In the compound the chemical potential of Mg is at most its element's, and wherever it is lower, the vacancy costs less by as much.", "Only the neutral defect was calculated, though in a crystal with a gap a charged one may cost less."], "caution": "Some of these results are doubtful; see the notes after them.", "structure": {"cell": {"a": 2.909, "c": 10.527}, "sites": [["Mg", "2a", 0, 0, 0], ["Mo", "2c", "1/3", "2/3", 0.25], ["N", "4f", "1/3", "2/3", 0.6275]], "relaxed_in": "r²SCAN", "starting_structure": "a measured one from the Crystallography Open Database"}, "values": {"formation_energy_with_its_atom_put_in_its_element_eV": 2.23, "the_same_with_no_atom_moved_eV": 2.85, "element_as": "hcp Mg (space group P6_3/mmc)", "change_of_net_moment_muB": 0.0}, "ground_state": {"method": "r²SCAN", "program": "dft", "energy_above_hull_meV_per_atom": 0, "magnetic_order": "none"}, "notes_on_the_results": {"notes": ["Relaxing moves the nearest atoms: 6 N by 0.06 Å outwards.", "The crystal's gap in r²SCAN is 0.84 eV, and the vacancy leaves 2.0 holes in the valence band or near it. Electrons or holes crowd the band of so small a cell, and an estimate of that, 1.01 eV, has been taken off the energy. Even so, the vacancy's energy can lie 0.5 eV from a lone one's.", "Many real oxides, nitrides and halides trap a hole on one or two anions beside a cation's vacancy, and a functional without exact exchange tends to spread it. So such a vacancy's empty levels may lie much deeper in the gap, and nothing here shows that it is a shallow acceptor.", "A learned potential (PET-OMat) gave DFT its first guess, and found no other low minimum by pushing the atoms around this vacancy. Two further starting structures for DFT had a new bond between two of the vacancy's anions. Those gave no clearly lower form.", "The remaining notes are on the crystal's structure and ground state.", "At its size, the gap in r²SCAN is typically 20 to 40% too narrow, by our tests, and can be under half the real one."]}, "run_times": {"this_property": ["The learned potential PET-OMat, relaxations of a supercell with a vacancy (95 atoms, 1 defect position): 35 s on 16 vCPUs (Intel Xeon).", "r²SCAN relaxation in a fixed cell, 4 runs (3×3×3 k-mesh): from 27 s (95 atoms, 5 steps) to 2.8 min (95 atoms, 8 steps) on 16 vCPUs (AMD EPYC), summing to 6.2 min.", "r²SCAN single point, 8 runs (95 atoms): from 28 s (3×3×3 k-mesh) to 2.3 min (3×3×3 k-mesh, spin-polarised) on 16 vCPUs, summing to 12 min.", "r²SCAN single point, 2 runs (8 atoms): 6 s (324 k-points) and 7 s (768 k-points) on 4 vCPUs (AMD EPYC).", "Together these used 5.0 vCPU-hours.", "Its runs, timed or not, include those on the perfect crystal, but not any shared ones behind its element's energy."]}}